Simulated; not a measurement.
{"formula": "Ti8C3Sb2N3", "space_group": "P-3m1", "property": "orbital make-up of the electronic states", "method": {"name": "r²SCAN, with Löwdin's projections of the states", "program": "our DFT code", "known_error": "In our tests on 61 crystals, our DFT code and VASP agreed within 0.05 eV on a centre and 1 point on a share nine times in ten, but another choice of orbitals often changes a share by 10 to 60% of itself, and typically moves a centre by 0.1 eV, or by 0.3 for an early metal's d and 0.7 for a metal's p."}, "notes": ["Our DFT code projects the states on free atoms' orbitals, made orthogonal by Löwdin's method, and our own script averages over energy, so counts and shares are approximate.", "A shell's centre is the mean energy of the middle 80% of its filled states, over all its element's atoms, and its marks are the means around their 10% and 90% points. Its count includes its share of the bonds, so a formally empty shell has one too.", "What a shell has below the lowest energy that is counted, as in the 2s bands of N, O and F, is left out, so its count can be short.", "Energies are from the Fermi level, and states are counted down to −12 eV, or −17 for Sb 5s. A shell may have gaps between its marks, so its centre is a mean and needn't be a level. Weight in a distant band can pull a mark far out, and the centre too.", "Densities of states are of both spins, and are converged to about 5%, except beside narrow peaks and in dips. Those at the Fermi level are averaged over about 0.1 eV, so beside a steep edge they take in its tail.", "The rest of the states lies in shells that aren't named, such as most elements' outer s, or in no orbital, as between the atoms. Most metals' empty p shells aren't projected on, so their neighbours' counts and shares take in part of that weight.", "These states are calculated without spin–orbit coupling, which would split Sb 5p."], "values": {"filled_shells": {"Ti 3d": {"electrons_per_atom": 2.7, "centre_eV": -3.22, "lower_mark_eV": -7.0, "upper_mark_eV": -0.5}, "C 2p": {"electrons_per_atom": 3.3, "centre_eV": -3.59, "lower_mark_eV": -5.2, "upper_mark_eV": -2.3}, "Sb 5s": {"electrons_per_atom": 1.6, "centre_eV": -10.5, "lower_mark_eV": -13.5, "upper_mark_eV": -4.9}, "Sb 5p": {"electrons_per_atom": 3.4, "centre_eV": -4.43, "lower_mark_eV": -7.8, "upper_mark_eV": -1.5}, "N 2p": {"electrons_per_atom": 4.2, "centre_eV": -5.47, "lower_mark_eV": -6.9, "upper_mark_eV": -3.9}}, "states_at_the_fermi_level_per_eV_per_atom": 0.52, "mean_states_per_eV_per_atom_in_ranges_from_the_fermi_level": {"−1.5 to 0 eV": 0.3, "−0.3 to 0 eV": 0.42, "0 to 0.3 eV": 0.64, "0 to 1.5 eV": 0.7}, "shares_at_the_fermi_level_percent": {"Ti 3d": 81, "Sb 5p": 8, "N 2p": 4, "C 2p": 3, "Sb 5s": 1, "the rest": 3}, "states_at_the_fermi_level_per_eV_per_atom_of_its_element": {"Ti 3d": 0.84, "C 2p": 0.074, "Sb 5s": 0.05, "Sb 5p": 0.34, "N 2p": 0.099}}, "structure": {"cell": {"a": 3.118, "c": 23.091}, "sites": [["Ti", "2c", 0, 0, 0.1547], ["Ti", "2c", 0, 0, 0.3503], ["Ti", "2d", "1/3", "2/3", 0.0517], ["Ti", "2d", "1/3", "2/3", 0.4474], ["C", "1a", 0, 0, 0], ["C", "2d", "1/3", "2/3", 0.8908], ["Sb", "2d", "1/3", "2/3", 0.2526], ["N", "1b", 0, 0, 0.5], ["N", "2d", "1/3", "2/3", 0.6038]], "relaxed_in": "r²SCAN", "starting_structure": "a calculated one from the Open Quantum Materials Database"}, "ground_state": {"method": "r²SCAN", "program": "our DFT code", "energy_above_hull_meV_per_atom": 92, "magnetic_order": "none"}, "notes_on_the_results": {"notes": ["Within 1.5 eV of the Fermi level the density of states, per eV and atom and averaged over about 0.1 eV, is highest (0.92) at the upper end of that range. Within 1.5 eV of the Fermi level it is lowest (0.17) at −1.45 eV."]}, "run_times": {"this_property": ["Our DFT code, r²SCAN single point with density of states (16 atoms, 507 k-points, 1,728-point k-mesh for the density of states): 25 s on 16 vCPUs (AMD EPYC)."]}}